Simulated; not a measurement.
{"formula": "Rh4In3Ga", "space_group": "P4/mmm", "property": "surface energy and work function", "of": {"face": "(0 0 1)", "termination": "half a plane of In, with Rh at 1.75 Å and In at 3.45 Å beneath it as cut"}, "method": {"name": "r²SCAN on a slab", "program": "dft", "known_error": "In our r²SCAN tests, work functions were 0.2 eV too low on average and up to 0.7 (37 faces of 16 crystals), and five elements' mean surface energies within 21% of measurement; compounds' are untested."}, "notes": ["The surface stress is rough: in our test on one face of a metal, it went from 0.8 to 1.9 N/m with the mesh and the thickness.", "The cut leaves half of one plane on each side, and a face that ends in a whole plane can have very different values.", "The cut breaks 42.4 Rh–In (2.79 Å) and 21.2 In–In (3.07 Å) bonds per nm², for the two new faces together.", "The slab is bare and stoichiometric. A learned potential (PET-OMat) chose its cut and starting positions, from which r²SCAN relaxed it. A reconstruction may have been missed, and no other thickness was tried."], "structure": {"cell": {"a": 3.071, "c": 13.34}, "sites": [["Rh", "2g", 0, 0, 0.1311], ["Rh", "2g", 0, 0, 0.3913], ["In", "1c", 0.5, 0.5, 0], ["In", "2h", 0.5, 0.5, 0.2584], ["Ga", "1d", 0.5, 0.5, 0.5]], "relaxed_in": "r²SCAN", "starting_structure": "a calculated one from the Alexandria database", "slab": {"atoms": 16, "thickness_A": 13.3, "surface_cell": {"a": 4.34, "b": 4.34, "gamma": 90.0}}}, "values": {"surface_energy_J_per_m2": 1.62, "work_function_eV": 3.87, "tensile_surface_stress_averaged_over_directions_N_per_m": -0.6, "outer_atoms_move_out_from_slab_middle_A": {"In": -0.33}}, "ground_state": {"method": "r²SCAN", "program": "dft", "energy_above_hull_meV_per_atom": 6, "magnetic_order": "none"}, "notes_on_the_results": {"notes": ["Another cut of this face gives 1.59 J/m², as the mean of its two sides."]}, "run_times": {"this_property": ["The learned potential PET-OMat, first guess at the structure, which DFT may not use (8 atoms): 12 s on 4 vCPUs (AMD EPYC).", "The learned potential PET-OMat, screening and relaxations of candidate slabs, 3 runs (at most 112 atoms): from 19 s (1 face) to 2.6 min (15 faces) on 16 vCPUs (AMD EPYC), summing to 3.5 min.", "r²SCAN relaxation in a fixed cell, 4 runs (cell with vacuum): from 11 s (16 atoms, 81 k-points, 4 steps) to 45 s (40 atoms, 24 k-points, 4 steps) on 16 vCPUs (AMD EPYC), summing to 1.7 min.", "r²SCAN single point, 4 runs: from 15 s (16 atoms, 845 k-points) to 58 s (40 atoms, 54 k-points, cell with vacuum) on 16 vCPUs (AMD EPYC), summing to 2.5 min.", "r²SCAN single point, 3 runs: from 44 s to 54 s (both of those: 16 atoms, 169 k-points, cell with vacuum) on 4 vCPUs (AMD EPYC), summing to 2.4 min.", "Together these used 2.2 vCPU-hours.", "These runs were for 4 cuts of its faces together."]}}